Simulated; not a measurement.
{"formula": "La2MgRh4Bi3", "space_group": "P-4m2", "property": "orbital make-up of the electronic states", "method": {"name": "r²SCAN, with Löwdin's projections of the states", "program": "our DFT code", "known_error": "In our tests on 61 crystals, our DFT code and VASP agreed within 0.05 eV on a centre and 1 point on a share nine times in ten, but another choice of orbitals often changes a share by 10 to 60% of itself, and typically moves a centre by 0.1 eV, or by 0.3 for an early metal's d and 0.7 for a metal's p."}, "notes": ["Our DFT code projects the states on free atoms' orbitals, made orthogonal by Löwdin's method, and our own script averages over energy, so counts and shares are approximate.", "A shell's centre is the mean energy of the middle 80% of its filled states, over all its element's atoms, and its marks are the means around their 10% and 90% points. Its count includes its share of the bonds, so a formally empty shell has one too.", "Energies are from the Fermi level, and states are counted down to −12 eV, or −17 for La 5d, Bi 6s and Bi 6p. A shell may have gaps between its marks, so its centre is a mean and needn't be a level. Weight in a distant band can pull a mark far out, and the centre too.", "Densities of states are of both spins, and are converged to about 5%, except beside narrow peaks and in dips. Those at the Fermi level are averaged over about 0.1 eV, so beside a steep edge they take in its tail.", "The rest of the states lies in shells that aren't named, such as most elements' outer s, or in no orbital, as between the atoms. Most metals' empty p shells aren't projected on, so their neighbours' counts and shares take in part of that weight.", "The d shell of La is wide enough to take in part of the neighbours' states, so its weight in the filled states and at the Fermi level can be too high.", "The f shell of La is empty in the free atom, so its count is mixed in from other states, and its weight in the filled states and at the Fermi level depends much on the projection.", "These states are calculated without spin–orbit coupling, which would split Bi 6p."], "structure": {"cell": {"a": 4.428, "c": 11.494}, "sites": [["La", "2g", 0, 0.5, 0.2443], ["Mg", "1a", 0, 0, 0], ["Rh", "1c", 0.5, 0.5, 0.5], ["Rh", "1d", 0, 0, 0.5], ["Rh", "2g", 0, 0.5, 0.8625], ["Bi", "1b", 0.5, 0.5, 0], ["Bi", "2g", 0, 0.5, 0.6332]], "relaxed_in": "r²SCAN", "starting_structure": "a calculated one from the Alexandria database"}, "values": {"filled_shells": {"La 5d": {"electrons_per_atom": 2.1, "centre_eV": -2.34, "lower_mark_eV": null, "upper_mark_eV": -0.3}, "La 4f": {"electrons_per_atom": 0.2, "centre_eV": -1.64, "lower_mark_eV": -4.0, "upper_mark_eV": -0.2}, "Rh 4d": {"electrons_per_atom": 8.5, "centre_eV": -2.36, "lower_mark_eV": -4.1, "upper_mark_eV": -1.1}, "Bi 6s": {"electrons_per_atom": 1.6, "centre_eV": -11.7, "lower_mark_eV": -12.1, "upper_mark_eV": -8.6}, "Bi 6p": {"electrons_per_atom": 3.4, "centre_eV": -3.65, "lower_mark_eV": -5.1, "upper_mark_eV": -0.9}}, "states_at_the_fermi_level_per_eV_per_atom": 0.53, "mean_states_per_eV_per_atom_in_ranges_from_the_fermi_level": {"−1.5 to 0 eV": 0.62, "−0.3 to 0 eV": 0.46, "0 to 0.3 eV": 0.81, "0 to 1.5 eV": 0.53}, "shares_at_the_fermi_level_percent": {"Rh 4d": 41, "La 5d": 26, "Bi 6p": 17, "La 4f": 3, "Bi 6s": 1, "the rest": 12}, "states_at_the_fermi_level_per_eV_per_atom_of_its_element": {"La 5d": 0.68, "La 4f": 0.084, "Rh 4d": 0.54, "Bi 6s": 0.023, "Bi 6p": 0.3}}, "ground_state": {"method": "r²SCAN", "program": "our DFT code", "energy_above_hull_meV_per_atom": 74, "magnetic_order": "none"}, "notes_on_the_results": {"notes": ["Part of La 5d lies far down, among the s bands, which pull its lower mark down to −6.8 eV, so that isn't given as a value.", "Within 1.5 eV of the Fermi level the density of states, per eV and atom and averaged over about 0.1 eV, is highest (1.02) at the lower end of that range. Within 1.5 eV of the Fermi level it is lowest (0.32) at +0.80 eV."]}, "run_times": {"this_property": ["Our DFT code, r²SCAN single point with density of states (10 atoms, 192 k-points, 1,350-point k-mesh for the density of states): 26 s on 16 vCPUs (AMD EPYC)."]}}